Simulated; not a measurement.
{"formula": "Pd(IO3)2", "space_group": "Pbca", "property": "point defect", "of": {"defect": "interstitial Cu"}, "method": {"name": "HSE06 supercell at one k-point, with the atoms held where r²SCAN+rVV10 left them after a search in PBEsol, and corrected for its size", "program": "VASP 6.6.1, with our DFT code for the band gap and the permittivities, and pydefect 0.10.1 for the correction", "known_error": "Twelve levels of V to Ni in five semiconductors, none an oxide or halide, lay 0.2 eV too near the valence band on average and up to 0.75."}, "notes": ["Charges from +3 to −1 were calculated, in a supercell of 144 atoms whose images lie 11.9 Å apart. There, at one mean-value k-point, away from Γ, VASP relaxed eleven defect structures with PBEsol, and then, with r²SCAN+rVV10, the best at each charge that the defect held. A relaxation stops, often at its first step in the second functional, once it is predicted to gain under 4 meV more in the first or 8 meV in the second, and that gain is counted. One that runs out of steps may have up to 50 meV left. The size correction (after Kumagai and Oba) uses a static permittivity of 8.5 to 9.7 by axis.", "Where Cu has a partly filled d or f shell, its levels are less sure, since its structures and spins come from semilocal functionals, and a hybrid too can misplace such a shell.", "Each charge's spin was chosen at a k-point that splits degenerate levels, and in PBEsol unless another came close there, so a higher one may be the true one. Only its likeliest places were calculated, so a lower one may have been missed. Only the nearest neighbours are listed, so longer bonds may be left out.", "In such a compound of Pd, HSE06's gap may be too wide as well as too narrow, and the levels' depths err with it.", "The remaining notes are on the crystal's structure and ground state.", "In our tests on compounds of Rh, Ir, Pd, Pt or Au with oxygen or a halogen, the gap in r²SCAN+rVV10 was typically 30 to 50% narrower than HSE06's, which may itself be too wide."], "caution": "Some of these results are doubtful; see the notes after them.", "structure": {"cell": {"a": 5.858, "b": 5.947, "c": 14.876}, "sites": [["Pd", "4a", 0, 0, 0], ["I", "8c", 0.0355, 0.076, 0.3482], ["O", "8c", 0.1178, 0.6764, 0.6054], ["O", "8c", 0.1849, -0.0138, 0.4495], ["O", "8c", 0.2429, 0.7216, 0.2853]], "relaxed_in": "r²SCAN+rVV10", "starting_structure": "a measured one from the Crystallography Open Database"}, "values": {"host_band_gap_eV": 2.85, "stable_charges": [2, 1, 0], "transition_levels": [{"charges": "+2/+1", "above_valence_band_eV": 0.4, "below_conduction_band_eV": 2.45}, {"charges": "+1/0", "above_valence_band_eV": 2.11, "below_conduction_band_eV": 0.74}]}, "ground_state": {"method": "r²SCAN+rVV10", "program": "our DFT code", "energy_above_hull_meV_per_atom": 7, "magnetic_order": "none"}, "notes_on_the_results": {"notes": ["VASP then ran HSE06 on three of the defect's structures and on the perfect cell, with the atoms held. Those are the states that were stable in r²SCAN or might become so, with any other spin that lay lowest in PBEsol but that neither of the two could hold, and the hybrid hasn't tested any other charge. The valence-band top is the perfect cell's highest level, moved by r²SCAN's step from its k-point to the true top, and the gap of 2.9 eV is HSE06's by our DFT code. These values leave out spin–orbit coupling, which narrows the ground state's gap by 0.04 eV.", "As the Fermi level rises through the gap, the defect's charge goes from +2 to +1, then 0. (+2/+1) lies 0.40 eV above the valence-band top and 2.45 eV below the conduction-band bottom. (+1/0) lies 2.11 eV above the valence-band top and 0.74 eV below the conduction-band bottom. No negative state was found to be stable in the gap.", "Counting from the valence-band top, the study from r²SCAN+rVV10's energies, in the same gap, has (+2/+1) at 0.72 eV; (+1/0) at 1.99 eV.", "At a charge of +1, it has 4 O at 1.98 to 2.25 Å. At a charge of 0, with one unpaired electron and 73% of the atoms' spin on one Pd, it has 4 O at 2.02 to 2.22 Å. At a charge of +2, with one unpaired electron and 64% of the atoms' spin on one Cu, it has 4 O at 1.96 to 2.22 Å.", "At a charge of +2, HSE06 leaves a force of 0.7 eV/Å, net of any in the perfect cell, on an atom, so that state might gain up to some tenths of an eV by relaxing."]}, "run_times": {"this_property": ["Our DFT code, r²SCAN single point (36 atoms, 18 k-points): 19 s on 4 vCPUs (AMD EPYC).", "Our DFT code, r²SCAN single point (36 atoms, 80 k-points): 33 s on 16 vCPUs (Intel Xeon).", "Our DFT code, r²SCAN single point with band energies, 3 runs (36 atoms, 18 k-points): from 10 s (bands at 10 k-points) to 27 s (bands at 50 k-points) on 16 vCPUs, summing to 51 s.", "Our DFT code, HSE06 single point with band energies (36 atoms, 36 k-points, bands at 4 k-points): 7.5 min on 32 vCPUs (Intel Xeon).", "Our DFT code, r²SCAN single point with band energies (36 atoms, 36 k-points, bands at 4 k-points): 29 s on 16 vCPUs (Intel Xeon).", "Our DFT code, r²SCAN DFPT Γ-point phonons, permittivity and Born charges with their ground state (36 atoms, 32 k-points, further k-points of its own for the field's response): 3.0 min on 16 vCPUs (AMD EPYC).", "pydefect, finite-size charge corrections, 15 runs: 2 to 3 s each on 4 vCPUs (AMD EPYC), summing to 39 s.", "Its runs, timed or not, include those on the perfect crystal, and the semilocal search for the defect's structures."]}}